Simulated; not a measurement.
{"formula": "Pd2NiSi", "space_group": "Cmcm", "property": "relaxed structure and formation energy", "method": {"name": "r²SCAN", "program": "dft", "known_error": "On alloys and other crystals with few anions or none in our tests, it missed measured formation enthalpies by 0.05 eV per atom and volumes by 1.5% on average. Its competing phases and elements may have used any of our builds. Put on one zero, their energies agreed within 0.13 meV per atom in nine of ten, but about one magnetic run in fifty ended in another state."}, "notes": ["A learned potential took the relaxation's first steps, and DFT finished it. No distortion of lower symmetry was looked for, except any that an order of spins or orbitals brings, so the crystal may be unstable against one.", "The hull is built from a list of measured and predicted phases of these elements, in the same method. Most of those were relaxed by a learned potential and then loosely by DFT, which in a few left the potential's cell as it was.", "In our tests the cohesive energies of 22 transition metals missed by 0.4 eV per atom on average, and a compound carries its elements' errors in proportion.", "The states at the Fermi level are averaged over about 0.1 eV.", "The formation energy is relative to fcc Pd (ferromagnetic in r²SCAN, unlike the real metal; the moments lower that metal by about 10 meV per Pd atom), ferromagnetic fcc Ni and diamond Si.", "Our list of phases has no other structure of this formula, so none was compared."], "structure": {"cell": {"a": 2.781, "b": 10.163, "c": 7.401}, "sites": [["Pd", "8f", 0, 0.1306, 0.0548], ["Ni", "4c", 0, 0.4509, 0.25], ["Si", "4c", 0, 0.7711, 0.25]], "relaxed_in": "r²SCAN", "before_relaxation": {"source": "a calculated one from the Alexandria database", "space_group": "Cmcm", "cell": {"a": 2.816, "b": 10.3, "c": 7.452}, "sites": [["Pd", "8f", 0, 0.1305, 0.0546], ["Ni", "4c", 0, 0.4503, 0.25], ["Si", "4c", 0, 0.7706, 0.25]]}}, "values": {"formation_energy_eV_per_atom": -0.44, "energy_above_hull_meV_per_atom": 111, "cohesive_energy_eV_per_atom": 4.82, "band_gap_eV": 0.0, "states_at_fermi_level_per_eV_per_atom": 0.41, "unenhanced_sommerfeld_coefficient_mJ_per_K2_per_mol_of_atoms": 0.96, "density_g_per_cm3": 9.51, "volume_Å3_per_atom": 13.07, "magnetic_order": "none", "dimensions_of_bonding": 3, "is_polar": false, "nearest_neighbours_Å": {"Ni–Si": 2.3, "Pd–Si": 2.46}, "neighbours": {"Pd": "3 Si (2 at 2.46 and 1 at 2.47 Å), 4 Ni (2 at 2.71 and 2 at 2.78 Å) and 6 Pd at 2.77 to 2.91 Å", "Ni": "2 Si at 2.30 Å (75° apart), 8 Pd (4 at 2.71 and 4 at 2.78 Å) and 2 Ni at 2.78 Å", "Si": "2 Ni at 2.30 Å and 6 Pd (4 at 2.46 and 2 at 2.47 Å)"}, "shortest_distances_of_other_pairs_Å": {"Si–Si": 2.78}, "lowest_mixture_of_other_formulas": [{"formula": "Pd3Si", "space_group": "Pnma", "share_of_atoms": 0.667, "formation_energy_eV_per_atom": -0.608, "structure_is_from": "the Materials Project"}, {"formula": "Ni3Si", "space_group": "Pm-3m", "share_of_atoms": 0.333, "formation_energy_eV_per_atom": -0.437, "structure_is_from": "the Materials Project"}], "energy_above_that_mixture_meV_per_atom": 111}, "notes_on_the_results": {"notes": ["No lower state came from starting with parallel or opposed spins."]}, "run_times": {"relaxation_and_ground_state": ["The learned potential PET-OMat, first guess at the structure, which DFT may not use (8 atoms): 9 s on 4 vCPUs (AMD EPYC).", "r²SCAN single point, 7 runs (8 atoms): from 8 s (320 k-points, spin-polarised, light settings) to 22 s (864 k-points) on 4 vCPUs, summing to 86 s.", "r²SCAN single point, 4 runs (16 atoms, 160 k-points, spin-polarised, light settings): 11 to 17 s each on 16 vCPUs (AMD EPYC), summing to 54 s.", "r²SCAN relaxation, 2 runs (8 atoms): 9 s (864 k-points, 4 steps) and 11 s (432 k-points, 6 steps) on 16 vCPUs (AMD EPYC).", "r²SCAN single point with band energies (8 atoms, 432 k-points, bands at 355 k-points): 7 s on 16 vCPUs (AMD EPYC).", "Together these used 28 vCPU-minutes."]}}